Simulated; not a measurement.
{"formula": "Zr2AlSb3", "space_group": "P-4m2", "property": "orbital make-up of the electronic states", "method": {"name": "r²SCAN, with Löwdin's projections of the states", "program": "our DFT code", "known_error": "In our tests on 61 crystals, our DFT code and VASP agreed within 0.05 eV on a centre and 1 point on a share nine times in ten, but another choice of orbitals often changes a share by 10 to 60% of itself, and typically moves a centre by 0.1 eV, or by 0.3 for an early metal's d and 0.7 for a metal's p."}, "notes": ["Our DFT code projects the states on free atoms' orbitals, made orthogonal by Löwdin's method, and our own script averages over energy, so counts and shares are approximate.", "A shell's centre is the mean energy of the middle 80% of its filled states, over all its element's atoms, and its marks are the means around their 10% and 90% points. Its count includes its share of the bonds, so a formally empty shell has one too.", "Energies are from the Fermi level, and states are counted down to −17 eV. A shell may have gaps between its marks, so its centre is a mean and needn't be a level. Weight in a distant band can pull a mark far out, and the centre too.", "Densities of states are of both spins, and are converged to about 5%, except beside narrow peaks and in dips. Those at the Fermi level are averaged over about 0.1 eV, so beside a steep edge they take in its tail.", "The rest of the states lies in shells that aren't named, such as most elements' outer s, or in no orbital, as between the atoms. Most metals' empty p shells aren't projected on, so their neighbours' counts and shares take in part of that weight.", "These states are calculated without spin–orbit coupling, which would split Sb 5p."], "structure": {"cell": {"a": 3.939, "c": 8.789}, "sites": [["Zr", "2g", 0, 0.5, 0.2627], ["Al", "1a", 0, 0, 0], ["Sb", "1b", 0.5, 0.5, 0], ["Sb", "2g", 0, 0.5, 0.6173]], "relaxed_in": "r²SCAN", "starting_structure": "a calculated one, made by putting other elements into a structure from the Materials Project or the Crystallography Open Database and relaxing it with the learned potential PET-OMat"}, "values": {"filled_shells": {"Zr 4d": {"electrons_per_atom": 3.2, "centre_eV": -1.97, "lower_mark_eV": -6.3, "upper_mark_eV": -0.5}, "Al 3p": {"electrons_per_atom": 2.2, "centre_eV": null, "lower_mark_eV": null, "upper_mark_eV": -0.6}, "Sb 5s": {"electrons_per_atom": 1.5, "centre_eV": -9.44, "lower_mark_eV": -11.0, "upper_mark_eV": -6.0}, "Sb 5p": {"electrons_per_atom": 3.5, "centre_eV": -2.85, "lower_mark_eV": -5.7, "upper_mark_eV": -1.0}}, "states_at_the_fermi_level_per_eV_per_atom": 0.33, "mean_states_per_eV_per_atom_in_ranges_from_the_fermi_level": {"−1.5 to 0 eV": 0.65, "−0.3 to 0 eV": 0.37, "0 to 0.3 eV": 0.34, "0 to 1.5 eV": 0.31}, "shares_at_the_fermi_level_percent": {"Zr 4d": 54, "Sb 5p": 26, "Al 3p": 12, "Sb 5s": 1, "the rest": 6}, "states_at_the_fermi_level_per_eV_per_atom_of_its_element": {"Zr 4d": 0.54, "Al 3p": 0.23, "Sb 5s": 0.008, "Sb 5p": 0.17}}, "ground_state": {"method": "r²SCAN", "program": "our DFT code", "energy_above_hull_meV_per_atom": 0, "magnetic_order": "none"}, "notes_on_the_results": {"notes": ["Part of Al 3p lies far down, among the s bands, which pull its lower mark down to −10.5 eV, and can pull its centre too, which comes out at −3.62 eV, so neither is given as a value.", "Within 1.5 eV of the Fermi level the density of states, per eV and atom and averaged over about 0.1 eV, is highest (1.32) at the lower end of that range. Within 1.5 eV of the Fermi level it is lowest (0.23) at +1.35 eV."]}, "run_times": {"this_property": ["Our DFT code, r²SCAN single point with density of states (6 atoms, 324 k-points, 2,312-point k-mesh for the density of states): 56 s on 4 vCPUs (AMD EPYC)."]}}